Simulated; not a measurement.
{"formula": "WS2", "space_group": "P6_3/mmc", "property": "point defect", "of": {"defect": "Ta on W's site"}, "method": {"name": "HSE06 supercell at one k-point, with the atoms relaxed from where r²SCAN+rVV10 left them after a search in PBEsol, and corrected for its size, with r²SCAN+rVV10's changes of energy in a larger supercell of 114 atoms", "program": "VASP 6.6.1, with our DFT code for the band gap and the permittivities, and pydefect 0.10.1 for the correction", "known_error": "Only two deep acceptors' levels were checked, which were 0.06 and 0.13 eV deeper than measured; those tests had no larger supercell and no relaxation in the hybrid."}, "notes": ["Charges from +1 to −1 were calculated, in a supercell of 54 atoms whose images lie 9.5 Å apart. There, at one mean-value k-point, away from Γ, VASP relaxed nine defect structures with PBEsol, and then, with r²SCAN+rVV10, the best at each charge that the defect held. A relaxation stops, often at its first step in the second functional, once it is predicted to gain under 4 meV more in the first or 8 meV in the second, and that gain is counted. One that runs out of steps may have up to 50 meV left. The size correction (after Kumagai and Oba) uses a static permittivity of 5.4 to 13.3 by axis.", "Where Ta has a partly filled d or f shell, its levels are less sure, since its starting structures and spins are r²SCAN's, and a hybrid too can misplace such a shell.", "Only the nearest neighbours are listed, so longer bonds may be left out.", "The remaining notes are on the crystal's structure and ground state.", "The gap in r²SCAN+rVV10 is typically 20 to 30% too narrow, by our tests."], "caution": "Some of these results are doubtful; see the notes after them.", "values": {"host_band_gap_eV": 1.59, "stable_charges": [0, -1], "transition_levels": [{"charges": "0/-1", "above_valence_band_eV": null, "below_conduction_band_eV": null}]}, "structure": {"cell": {"a": 3.17, "c": 12.492}, "sites": [["W", "2c", "1/3", "2/3", 0.25], ["S", "4f", "1/3", "2/3", 0.6249]], "relaxed_in": "r²SCAN+rVV10", "starting_structure": "a measured one from the Crystallography Open Database"}, "ground_state": {"method": "r²SCAN+rVV10", "program": "our DFT code", "energy_above_hull_meV_per_atom": 0, "magnetic_order": "none"}, "notes_on_the_results": {"notes": ["VASP then relaxed the perfect cell and three of the defect's structures in HSE06, on the same lattice but without dispersion forces. The perfect cell's atoms moved by up to 0.02 Å, which gained 0.13 eV, and the defect's structures were given the same moves beforehand. The valence-band top is the perfect cell's highest level, moved by r²SCAN's step from its k-point to the true top. The gap of 1.59 eV is HSE06's by our DFT code on r²SCAN's structure, plus the 0.01 eV by which relaxing widened it at the cell's k-point. These values leave out spin–orbit coupling, which narrows the ground state's gap by 0.05 eV.", "A carrier is widely spread in the hybrid. In so small a cell its exchange with itself and the size correction then make its level too deep, so that isn't settled. In our tests such acceptors came out 0.15 to 0.35 eV deeper than measured.", "With r²SCAN+rVV10, VASP also relaxed the states that are stable or nearly so in a larger supercell, of 114 atoms whose images lie 13.8 Å apart, and corrected them likewise. That changed their energies by −0.06 eV at 0 and −0.06 eV at −1. HSE06 wasn't run in that cell, and its energies at those charges are given the same changes.", "As the Fermi level rises through the gap, the defect's charge goes from 0 to −1. (0/−1) isn't settled, and came out 0.19 eV above the valence-band top and 1.40 eV below the conduction-band bottom. No positive state was found to be stable in the gap (though the crossing (+1/0) lies only 0.20 eV inside the valence band).", "Counting from the valence-band top, the study from r²SCAN+rVV10's energies, in HSE06's gap of 1.58 eV on r²SCAN's structure, has (0/−1) shallow, about 0.094 eV from the valence-band top by a hydrogen-like model.", "At a charge of 0, with one unpaired electron, it has 6 S at 2.42 Å, where W had 6 S at 2.40 Å. At a charge of −1, it has 6 S at 2.43 Å, where W had 6 S at 2.40 Å.", "The defect's own relaxation in HSE06 gained 0.00 eV at +1, 0.00 eV at 0 and 0.00 eV at −1. At a charge of 0 a carrier has a wide orbital, which in so small a cell gains up to 0.13 eV too much by exchange with itself, so it may be bound that much less.", "The following capture's numbers are only for information, and aren't settled, since its level isn't. At a charge of 0 the defect can capture an electron from the conduction-band bottom, which frees 1.40 eV. The atoms then move, by 0.6 amu^½ Å in mass-weighted distance, and give 0.01 eV to phonons, so the emission peaks at 1.39 eV. They relax too little within the cell for the phonons' energy to be told from noise, but by a classical estimate the band is 0.05 eV wide at half its height at 300 K. The two states' parabolas cross 48.4 eV up, which is the classical barrier to capture without light. Any error in HSE06's gap passes into these energies."]}, "run_times": {"this_property": ["Our DFT code, r²SCAN single point, 2 runs (6 atoms): 5 s (98 k-points) and 5 s (432 k-points) on 4 vCPUs (AMD EPYC).", "Our DFT code, r²SCAN single point with band energies, 4 runs (6 atoms): from 4 s (98 k-points, bands at 7 k-points) to 5 s (98 k-points, bands at 21 k-points) on 4 vCPUs (AMD EPYC), summing to 18 s.", "Our DFT code, HSE06 single point with band energies (6 atoms, 243 k-points, bands at 4 k-points): 33 s on 16 vCPUs (AMD EPYC).", "Our DFT code, r²SCAN DFPT Γ-point phonons, permittivity and Born charges with their ground state (6 atoms, 243 k-points, 243-point k-mesh for the density and further k-points of its own for the field's response): 18 s on 16 vCPUs (AMD EPYC).", "pydefect, finite-size charge corrections, 14 runs: 2 to 3 s each on 4 vCPUs (AMD EPYC), summing to 29 s.", "Its runs, timed or not, include those on the perfect crystal, and the semilocal search for the defect's structures."]}}